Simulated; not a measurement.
{"formula": "LaPd2SbAs", "space_group": "P4/nmm", "property": "plasma frequency and Fermi velocity", "method": {"name": "r²SCAN", "program": "The DFT code and BoltzTraP2 26.3.1", "known_error": "In our tests on 28 metals, its plasma frequencies missed the measured ones by 13% in the median and were mostly too high, most of all in the magnets Fe and FeSn, at 1.7 and 2.6 times the measured."}, "notes": ["BoltzTraP2 interpolated the bands from 600 irreducible k-points. The sums over the Fermi surface are at 300 K, without spin–orbit coupling. The plasma frequency is Drude's, unscreened. All electrons are taken to have one mean free path λ, which isn't calculated. Correlations that make electrons heavier are left out."], "structure": {"origin_choice": 2, "cell": {"a": 4.594, "c": 10.114}, "sites": [["La", "2c", 0.25, 0.25, 0.2636], ["Pd", "2a", 0.75, 0.25, 0], ["Pd", "2c", 0.25, 0.25, 0.6038], ["Sb", "2c", 0.25, 0.25, 0.8643], ["As", "2b", 0.75, 0.25, 0.5]], "relaxed_in": "r²SCAN", "starting_structure": "a calculated one from the Open Quantum Materials Database"}, "values": {"plasma_frequency_eV": 3.77, "rms_fermi_velocity_1e5_m_per_s": 6.37, "resistivity_times_mean_free_path_1e-16_ohm_m2": 22.5, "lowest_plasma_frequency_eV": 2.4, "highest_plasma_frequency_eV": 4.29, "resistivity_times_mean_free_path_along_best_axis_1e-16_ohm_m2": 17.3, "resistivity_times_mean_free_path_along_worst_axis_1e-16_ohm_m2": 57.1}, "ground_state": {"method": "r²SCAN", "program": "dft", "energy_above_hull_meV_per_atom": 0, "magnetic_order": "none"}, "notes_on_the_results": {"notes": ["The plasma frequency is 4.29 eV in the ab plane and 2.40 along c, with a root mean square of 3.77. On their own k-mesh, these sums have 0.29 states per eV and atom at the Fermi level.", "The resistivity times λ is 17.3 × 10⁻¹⁶ Ω m² in the ab plane and 57.1 along c, with a harmonic mean of 22.5."]}, "run_times": {"this_property": ["r²SCAN single point with band energies (10 atoms, 216 k-points, bands at 50 k-points): 23 s on 4 vCPUs (AMD EPYC).", "r²SCAN single point with band energies, 6 runs (10 atoms, 216 k-points): from 7 s (bands at 105 k-points) to 25 s (bands at 320 k-points) on 16 vCPUs (AMD EPYC), summing to 1.9 min.", "BoltzTraP2, band interpolation and Boltzmann transport, 4 runs (10 atoms, 7 bands): from 3 s (50 irreducible k-points) to 6 s (600 irreducible k-points) on 4 vCPUs (AMD EPYC), summing to 16 s.", "Together these used 34 vCPU-minutes."]}}